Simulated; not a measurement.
{"formula": "NaBa2AgO4", "space_group": "P4/mmm", "property": "effective masses", "method": {"name": "r²SCAN without spin–orbit coupling or phonons, as the bare bands' conductivity masses, averaged over each edge's carriers at 300 K", "program": "The DFT code and BoltzTraP2 26.3.1", "known_error": "We have no test on the edges of a gap that may lie between d levels, whose masses depend strongly on the functional."}, "notes": ["A carrier's mass is the harmonic mean over directions.", "The distance to the next band is the least at one k-point, among the states within 0.1 eV of the edge.", "The remaining notes are on the crystal's structure and ground state.", "In our tests on oxides and fluorides of Cu or Ag that is beyond divalent, the gap in r²SCAN was typically 45 to 65% narrower than HSE06's, which may itself be too wide."], "caution": "Some of these results are doubtful; see the notes after them.", "values": {"electron_mass_mₑ": 0.81, "electron_masses_by_direction_mₑ": {"in the ab plane": 0.56, "along c": 8.9}, "electron_density_of_states_mass_mₑ": 1.3, "effective_density_of_conduction_states_at_300_K_per_cm3": 3.7e+19, "conduction_bottom_at": "M", "distance_to_the_next_conduction_band_eV": 3.29, "hole_mass_mₑ": 1.9, "hole_masses_by_direction_mₑ": {"in the ab plane": 2.1, "along c": 1.6}, "hole_density_of_states_mass_mₑ": 2.4, "effective_density_of_valence_states_at_300_K_per_cm3": 9.1e+19, "valence_top_at": "M", "distance_to_the_next_valence_band_eV": 0.09}, "structure": {"cell": {"a": 6.058, "c": 3.649}, "sites": [["Na", "1a", 0, 0, 0], ["Ag", "1c", 0.5, 0.5, 0], ["Ba", "2e", 0, 0.5, 0.5], ["O", "4j", 0.2639, 0.2639, 0]], "relaxed_in": "r²SCAN", "starting_structure": "a calculated one, made by putting other elements into a structure from the Materials Project or the Crystallography Open Database and relaxing it with the learned potential PET-OMat"}, "ground_state": {"method": "r²SCAN", "program": "dft", "energy_above_hull_meV_per_atom": 0, "magnetic_order": "none"}, "notes_on_the_results": {"notes": ["The gap of these bands, 1.19 eV, is well under HSE06's with spin–orbit coupling, 2.37, so their edges may be other states than the real ones, or have other shapes."]}, "run_times": {"this_property": ["r²SCAN single point with band energies (8 atoms, 72 k-points, bands at 54 k-points): 16 s on 4 vCPUs (AMD EPYC).", "r²SCAN single point with band energies, 4 runs (8 atoms, 72 k-points): from 3 s (bands at 235 k-points) to 12 s (bands at 320 k-points) on 16 vCPUs, summing to 25 s.", "BoltzTraP2, band interpolation and Boltzmann transport (8 atoms, 5 bands, 506 irreducible k-points): 5 s on 4 vCPUs (AMD EPYC).", "Together these used 8.1 vCPU-minutes."]}}